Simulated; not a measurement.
{"formula": "ZrWMo", "space_group": "Imma", "property": "surface energy and work function", "of": {"face": "(1 1 0)", "termination": "half a plane of WMo, with Zr at 0.95 Å beneath it as cut"}, "method": {"name": "r²SCAN on a slab", "program": "dft", "known_error": "In our r²SCAN tests, work functions were 0.2 eV too low on average and up to 0.7 (37 faces of 16 crystals), and five elements' mean surface energies within 21% of measurement; compounds' are untested."}, "notes": ["The surface stress is rough: in our test on one face of a metal, it went from 0.8 to 1.9 N/m with the mesh and the thickness.", "The cut leaves half of one plane on each side, and a face that ends in a whole plane can have very different values.", "The slab is bare and stoichiometric. A learned potential (PET-OMat) chose its cut and starting positions, from which r²SCAN relaxed it. A reconstruction may have been missed, and no other thickness was tried.", "The values leave out spin–orbit coupling."], "values": {"surface_energy_J_per_m2": 3.04, "work_function_eV": 3.83, "tensile_surface_stress_averaged_over_directions_N_per_m": 3.2, "outer_atoms_move_out_from_slab_middle_A": {"W": -0.28, "Mo": -0.15}}, "structure": {"cell": {"a": 5.362, "b": 5.405, "c": 7.611}, "sites": [["Zr", "4e", 0, 0.25, 0.625], ["W", "4a", 0, 0, 0], ["Mo", "4c", 0.25, 0.25, 0.25]], "relaxed_in": "r²SCAN", "starting_structure": "a calculated one from the Materials Project", "slab": {"atoms": 48, "thickness_A": 15.2, "surface_cell": {"a": 5.38, "b": 10.77, "gamma": 90.0}}}, "ground_state": {"method": "r²SCAN", "program": "dft", "energy_above_hull_meV_per_atom": 4, "magnetic_order": "none"}, "notes_on_the_results": {"notes": ["The cut breaks 17.3 Zr–Mo (3.15 to 3.16 Å), 17.3 Zr–W (3.15 to 3.16 Å), 6.9 W–Mo (2.69 Å), 6.9 Zr–Zr (3.29 to 3.31 Å), 3.5 Mo–Mo (2.68 Å) and 3.5 W–W (2.70 Å) bonds per nm², for the two new faces together.", "Another cut of this face gives 3.12 J/m², as the mean of its two sides."]}, "run_times": {"this_property": ["The learned potential PET-OMat, first guess at the structure, which DFT may not use (6 atoms): 5 s on 4 vCPUs (AMD EPYC).", "The learned potential PET-OMat, screening and relaxations of candidate slabs, 3 runs (at most 112 atoms): from 39 s (1 face) to 2.0 min (12 faces) on 16 vCPUs, summing to 3.5 min.", "r²SCAN relaxation in a fixed cell, 6 runs (cell with vacuum): from 57 s (48 atoms, 28 k-points, 6 steps) to 3.8 min (24 atoms, 49 k-points, 6 steps) on 16 vCPUs, summing to 13 min.", "r²SCAN single point, 10 runs: from 24 s (6 atoms, 1,815 k-points) to 2.8 min (48 atoms, 66 k-points, cell with vacuum) on 16 vCPUs, summing to 12 min.", "r²SCAN single point (48 atoms, 66 k-points, cell with vacuum): 6 s on one H100 GPU.", "r²SCAN single point (12 atoms, 900 k-points): 84 s on 4 vCPUs (Intel Xeon Platinum 8488C).", "Together these used 7.7 vCPU-hours and 6 s of an H100.", "These runs were for 6 cuts of its faces together."]}}